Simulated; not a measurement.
{"formula": "Ba7SrAu3", "space_group": "Cm", "property": "Mössbauer parameters", "of": {"nucleus": "197Au"}, "method": {"name": "r²SCAN+rVV10", "program": "dft", "known_error": "Those of linear gold(I) were 11 to 38% too small, and those of square-planar gold(III) up to 1.9 mm/s off, most of all where the measured one is near zero. These runs use the DFT code's usual PAW data, as the ground state did."}, "notes": ["The hyperfine field rests on the calculated magnetic order, leaves out its orbital and dipolar parts, which can be as large, and isn't given as a value. It has hardly been tested at this nucleus, and may be several times off.", "Spin–orbit coupling is left out, which can move the gradients at and beside Au. In our tests it moved some heavy elements' by next to nothing, and Bi's in Bi₂Se₃ by over half.", "The gradients are those of the magnetic state, whose order, uneven filling of the orbitals or slight distortion can give a site a gradient or an asymmetry that the structure's symmetry forbids.", "The line was fitted to shifts from −1.47 to +2.45 mm/s, so one outside that range may be further off."], "caution": "The crystal's structure or ground state is in some doubt; see the notes after the results.", "values": {"sites": {"Au1": {"isomer_shift_mm_per_s": null, "quadrupole_splitting_mm_per_s": -0.68, "Vzz_1e21_V_per_m2": -6.04, "asymmetry": 0.58, "Vzz_axis": "at 14° to its shortest bond (to Sr)", "contact_hyperfine_field_T": null}, "Au2": {"isomer_shift_mm_per_s": null, "quadrupole_splitting_mm_per_s": -0.69, "Vzz_1e21_V_per_m2": -6.49, "asymmetry": 0.19, "Vzz_axis": "at 19° to its shortest bond (to Sr)", "contact_hyperfine_field_T": null}}}, "structure": {"cell": {"a": 15.038, "b": 9.28, "c": 10.989, "beta": 133.14}, "sites": [["Ba", "2a", 0, 0, 0], ["Ba", "2a", 0.0963, 0, 0.6775], ["Ba", "2a", 0.5013, 0, 0.0038], ["Ba", "4b", 0.2588, 0.2548, 0.5105], ["Ba", "4b", 0.3434, 0.2443, 0.1706], ["Sr", "2a", 0.6007, 0, 0.6715], ["Au", "2a", 0.5513, 0, 0.3432], ["Au", "4b", 0.2961, 0.2523, 0.8367]], "relaxed_in": "r²SCAN+rVV10", "starting_structure": "a calculated one from the Alexandria database"}, "ground_state": {"method": "r²SCAN+rVV10", "program": "dft", "energy_above_hull_meV_per_atom": 19, "magnetic_order": "ferromagnetic", "kind_of_order_is_decided_in_this_method": false}, "notes_on_the_results": {"notes": ["The parameters are for atoms at rest. Velocities are for the γ ray of 77.3 keV. The splitting has the sign of eQVzz, for the ground level's tabulated quadrupole moment Q of +547 mb (Stone, IAEA, INDC(NDS)-0833, 2021). A site's number counts its element's sites in the structure's order.", "At Au1 the isomer shift comes out as +8.95 mm/s.", "At Au1 the calculation gives a contact hyperfine field of +1.6 T, counted as positive along the crystal's net spin moment.", "At Au2 the isomer shift comes out as +8.87 mm/s.", "At Au2 the calculation gives a contact hyperfine field of +2.0 T, counted as positive along the crystal's net spin moment.", "By Löwdin's projections in the DFT code, Au1's d orbitals hold 9.68 electrons, and dxy + dx²−y² − (dxz + dyz)/2 − dz² is −0.01, with z along the axis of Vzz; Au2's d orbitals hold 9.68 electrons, and dxy + dx²−y² − (dxz + dyz)/2 − dz² is −0.01, with z along the axis of Vzz. These counts move charge from anions to cations, so they compare only between sites with like neighbours, and to about 0.03 electron. A positive imbalance makes Vzz more positive, but uneven p orbitals, which aren't counted, often outweigh it.", "The isomer shift is against a source in Pt, from the density at the nucleus by a straight line that is fitted to the measured shifts of 12 sites. It misses those by nearly a fifth of their range, so the shift isn't given as a value.", "The remaining notes are on the crystal's structure and ground state.", "The magnetic order is undecided, since no order with opposed spins was tried. DFT often gives a metal weak moments that the real one lacks, so this one's may not be real."]}, "run_times": {"this_property": ["r²SCAN+rVV10 single point with electric field gradients (11 atoms, 360 k-points, spin-polarised): 7.5 min on 16 vCPUs (Intel Xeon).", "r²SCAN+rVV10 single point with electric field gradients on a coarser k-mesh as a check (11 atoms, 180 k-points, spin-polarised): 5.6 min on 16 vCPUs (Intel Xeon).", "r²SCAN+rVV10 single point (11 atoms, 180 k-points, spin-polarised): 24 min on 16 vCPUs (AMD EPYC).", "Together these used 9.8 vCPU-hours."]}}